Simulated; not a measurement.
{"material": "amorphous Dy₀.₇Ge₀.₃O₁.₆₅ on 4H-SiC", "family": "amorphous insulators on GaN and silicon carbide", "design": {"channel": "4H-SiC", "host": "Dy", "guest": "Ge", "share": 0.3, "nitrogen": 0}, "what": "one cell of amorphous Dy₀.₇Ge₀.₃O₁.₆₅", "formula": "Dy28Ge12O66", "method": "Quenched from the melt with the learned potential PET-MAD, which also gave the vibrations, and relaxed with its cell in r²SCAN (our DFT code). The gap with vibrations is from one snapshot, so its difference from the gap at rest is noisy. A gap is at Γ. It passes over one filled level for every 20 anions, and up to as many empty ones that are spread over fewer than ten atoms. The optical permittivity is from r²SCAN in VASP.", "check_against_measurements": {"summary": "Barriers for holes were compared with 18 photoemission values from three groups, mostly of simple oxides on GaN. A change of insulator within one group's values was 0.63 eV off, against 1.03 eV for predicting no change, but among the metal oxides alone it was hardly better than predicting no change. Barriers for electrons failed the same check (1.6 eV off, no better than no change), and oxynitrides, the interface's own dipole and the other properties are unchecked.", "properties": {"barrier for holes": {"bar": "missed, with an error in a change of 0.63 eV, where 0.5 was allowed and predicting no change gives 1.03", "least_change_taken_as_resolved": "0.65 eV"}}, "failed": {"barrier for electrons": "an error in a change of 1.63 eV, against a bar of 0.50 and 1.60 for predicting no change"}}, "known_limit": "Against 12 measured cases on GaN and SiC, ten of this method's conduction edges were within about 0.8 eV, as often high as low. MgO's was about 3 eV too low, and that of an oxide of Al and Ti 1.5 eV too high. So a change in the barrier for electrons between insulators was no better than predicting none. Where our DFT code holds a lanthanide's 4f shell in the core, it uses pslibrary's PAW files with an added f projector. That projector was set by agreement with VASP, so a repeat in VASP isn't wholly independent.", "caveats": ["The learned potential treated Dy as Y. DFT has Dy with its 4f shell in the core, so the edges leave out any 4f levels.", "By our own rule, a cell is partly crystallised if its cations' strongest Bragg peak is over half a perfect crystal's. Glassy ones have 0.15 to 0.4 of it, and some lie between.", "The hybrid's gaps of these glasses can miss those of real films by about 2 eV either way. Silica's is 9.9 eV against a measured 8.9 (Afanas'ev and Stesmans, 2000), and MgO's barriers on GaN are 2.3 eV for holes and 0.1 for electrons, against a measured 1.2 and 2.8 (Supardan and colleagues, 2019)."], "quench_ps": 14.4, "partly_crystallised": false, "density_g_cm3": 7.194, "optical_permittivity_zz": 3.601, "gap_ev": {"r2scan": 3.933, "hse06": 4.981, "dielectric_dependent_pbe0": 5.98, "dielectric_dependent_pbe0_with_vibrations": 5.686}, "cations": {"Dy": {"anions_around": 7.0, "median_bond_angstrom": 2.326}, "Ge": {"anions_around": 4.083, "median_bond_angstrom": 1.762}}, "largest_force_left_ev_angstrom": 0.592, "structure_from_learned_potential": {"lattice_angstrom": [[11.548, 0.0, 0.0], [0.0, 11.548, 0.0], [0.0, 0.0, 11.548]], "sites_fractional": [["O", 0.0836, 0.106, 0.7761], ["Dy", 0.5391, 0.6789, 0.2444], ["Dy", 0.7994, 0.5203, 0.225], ["Ge", 0.4644, 0.9997, 0.764], ["Dy", 0.0043, 0.007, 0.1349], ["Dy", 0.4976, 0.8149, 0.5039], ["O", 0.6914, 0.3797, 0.1092], ["O", 0.2782, 0.4474, 0.0507], ["O", 0.0693, 0.0215, 0.3193], ["O", 0.6964, 0.8779, 0.9094], ["O", 0.7418, 0.1903, 0.605], ["O", 0.4198, 0.8484, 0.8234], ["Ge", 0.0303, 0.6975, 0.9062], ["Ge", 0.3252, 0.1946, 0.3686], ["O", 0.4925, 0.6264, 0.4329], ["Ge", 0.7947, 0.9901, 0.8811], ["Dy", 0.6345, 0.3068, 0.7373], ["Dy", 0.6002, 0.5077, 0.9894], ["Dy", 0.744, 0.774, 0.738], ["Dy", 0.3868, 0.2192, 0.8472], ["O", 0.277, 0.116, 0.2456], ["O", 0.7314, 0.4008, 0.871], ["O", 0.9761, 0.7885, 0.4254], ["O", 0.2997, 0.5638, 0.2831], ["O", 0.2051, 0.2403, 0.4495], ["Dy", 0.2914, 0.8051, 0.0121], ["Dy", 0.0761, 0.4994, 0.093], ["O", 0.1693, 0.8865, 0.139], ["O", 0.4077, 0.1974, 0.0369], ["Ge", 0.0851, 0.2023, 0.8923], ["O", 0.9604, 0.2855, 0.8613], ["O", 0.4088, 0.0952, 0.4486], ["Ge", 0.9635, 0.0908, 0.3997], ["O", 0.8363, 0.1301, 0.1507], ["O", 0.6053, 0.6595, 0.8662], ["Dy", 0.959, 0.6152, 0.5361], ["O", 0.9981, 0.5606, 0.2564], ["Dy", 0.1753, 0.1264, 0.6022], ["Dy", 0.245, 0.2563, 0.1186], ["O", 0.6688, 0.4299, 0.3445], ["O", 0.4867, 0.4926, 0.1533], ["O", 0.8852, 0.4682, 0.4365], ["O", 0.1984, 0.7788, 0.3746], ["Dy", 0.7907, 0.8028, 0.0693], ["Dy", 0.9039, 0.4779, 0.8502], ["O", 0.3541, 0.6406, 0.8108], ["O", 0.6012, 0.1254, 0.1334], ["O", 0.906, 0.44, 0.0423], ["O", 0.9729, 0.6971, 0.0464], ["Dy", 0.7945, 0.8409, 0.3715], ["O", 0.5059, 0.1631, 0.7034], ["O", 0.7164, 0.6696, 0.3324], ["O", 0.0862, 0.1481, 0.0334], ["O", 0.9016, 0.9504, 0.9817], ["O", 0.8349, 0.9549, 0.7364], ["O", 0.1428, 0.7937, 0.8753], ["O", 0.511, 0.0605, 0.9001], ["Dy", 0.0573, 0.3805, 0.3686], ["O", 0.3413, 0.7523, 0.5849], ["Dy", 0.2408, 0.8347, 0.7105], ["Dy", 0.5605, 0.3215, 0.2316], ["O", 0.381, 0.3099, 0.2897], ["O", 0.7717, 0.1408, 0.868], ["O", 0.1413, 0.4961, 0.5042], ["Dy", 0.9007, 0.1386, 0.6964], ["O", 0.469, 0.3861, 0.8514], ["O", 0.0387, 0.2767, 0.6046], ["O", 0.2141, 0.2836, 0.9077], ["O", 0.2389, 0.3852, 0.6987], ["O", 0.1033, 0.7367, 0.6067], ["O", 0.3144, 0.0373, 0.7464], ["Dy", 0.2977, 0.6186, 0.4554], ["Ge", 0.4874, 0.7073, 0.7839], ["Dy", 0.2971, 0.9329, 0.2763], ["Ge", 0.1072, 0.4084, 0.6301], ["O", 0.5709, 0.7057, 0.6543], ["O", 0.1075, 0.3476, 0.1978], ["O", 0.9912, 0.0623, 0.5461], ["O", 0.8292, 0.0301, 0.3617], ["O", 0.7942, 0.6892, 0.5763], ["O", 0.4414, 0.8244, 0.3209], ["O", 0.8979, 0.6827, 0.8266], ["O", 0.1893, 0.9451, 0.5493], ["O", 0.9936, 0.4945, 0.6832], ["Dy", 0.066, 0.7392, 0.2257], ["Dy", 0.813, 0.2706, 0.0169], ["Dy", 0.5951, 0.0839, 0.5237], ["Ge", 0.1077, 0.8335, 0.4874], ["O", 0.5472, 0.9432, 0.6543], ["O", 0.2028, 0.6539, 0.0983], ["O", 0.4019, 0.949, 0.0969], ["O", 0.9138, 0.8468, 0.2066], ["O", 0.6586, 0.1753, 0.344], ["O", 0.696, 0.9207, 0.2069], ["Dy", 0.2789, 0.4786, 0.858], ["Dy", 0.7726, 0.3149, 0.4571], ["O", 0.6687, 0.4135, 0.5951], ["O", 0.698, 0.6349, 0.104], ["Dy", 0.6593, 0.5711, 0.4977], ["Ge", 0.3385, 0.5614, 0.1377], ["Ge", 0.7223, 0.0712, 0.2378], ["Ge", 0.485, 0.0662, 0.0546], ["O", 0.0906, 0.552, 0.8955], ["O", 0.9342, 0.238, 0.378], ["O", 0.6503, 0.9178, 0.4633], ["O", 0.4218, 0.6837, 0.0804]]}, "structure_after_r2scan": {"lattice_angstrom": [[11.181, 0.228, 0.1], [0.228, 11.627, 0.04], [0.1, 0.04, 11.507]], "sites_fractional": [["O", 0.0978, 0.1394, 0.7786], ["Dy", 0.5446, 0.6892, 0.2525], ["Dy", 0.8014, 0.5092, 0.2123], ["Ge", 0.4702, 0.0285, 0.7523], ["Dy", 0.9887, 0.9817, 0.1397], ["Dy", 0.4997, 0.8471, 0.4957], ["O", 0.6744, 0.3663, 0.1277], ["O", 0.338, 0.4664, 0.0441], ["O", 0.1128, 0.0857, 0.2773], ["O", 0.7102, 0.8581, 0.8839], ["O", 0.7359, 0.2059, 0.6107], ["O", 0.3881, 0.8165, 0.8281], ["Ge", 0.0245, 0.6901, 0.8703], ["Ge", 0.3625, 0.1811, 0.4045], ["O", 0.4981, 0.6537, 0.4419], ["Ge", 0.8046, 0.976, 0.8774], ["Dy", 0.613, 0.3254, 0.7379], ["Dy", 0.554, 0.4877, 0.0178], ["Dy", 0.7352, 0.8298, 0.6803], ["Dy", 0.3284, 0.2266, 0.8284], ["O", 0.3594, 0.1504, 0.2546], ["O", 0.6978, 0.4015, 0.8879], ["O", 0.9967, 0.7792, 0.4249], ["O", 0.2468, 0.5626, 0.3114], ["O", 0.2275, 0.2487, 0.4501], ["Dy", 0.2925, 0.7911, 0.0149], ["Dy", 0.0842, 0.4807, 0.0667], ["O", 0.1707, 0.8764, 0.1491], ["O", 0.3521, 0.1642, 0.0072], ["Ge", 0.0589, 0.2228, 0.902], ["O", 0.9262, 0.2912, 0.8519], ["O", 0.3919, 0.0416, 0.4657], ["Ge", 0.981, 0.1213, 0.3658], ["O", 0.8193, 0.1124, 0.1305], ["O", 0.4673, 0.6112, 0.8919], ["Dy", 0.968, 0.6323, 0.5767], ["O", 0.9974, 0.5451, 0.2318], ["Dy", 0.1611, 0.1406, 0.5893], ["Dy", 0.2052, 0.2037, 0.1369], ["O", 0.6994, 0.4217, 0.3646], ["O", 0.4758, 0.4931, 0.2206], ["O", 0.9125, 0.4967, 0.455], ["O", 0.2273, 0.801, 0.3785], ["Dy", 0.7858, 0.7784, 0.0566], ["Dy", 0.8674, 0.489, 0.8677], ["O", 0.3602, 0.5897, 0.695], ["O", 0.5815, 0.1175, 0.11], ["O", 0.902, 0.4176, 0.0447], ["O", 0.9214, 0.6504, 0.9815], ["Dy", 0.8127, 0.8331, 0.3634], ["O", 0.4941, 0.1713, 0.6989], ["O", 0.7294, 0.6648, 0.3181], ["O", 0.0436, 0.1437, 0.0311], ["O", 0.9055, 0.9239, 0.9802], ["O", 0.8627, 0.9664, 0.7309], ["O", 0.1389, 0.7877, 0.8788], ["O", 0.5241, 0.0373, 0.8927], ["Dy", 0.0878, 0.4233, 0.362], ["O", 0.3523, 0.7954, 0.5948], ["Dy", 0.2295, 0.865, 0.7224], ["Dy", 0.5681, 0.3246, 0.2786], ["O", 0.4845, 0.2597, 0.446], ["O", 0.7718, 0.1254, 0.8709], ["O", 0.149, 0.5011, 0.5352], ["Dy", 0.8947, 0.1478, 0.702], ["O", 0.4471, 0.3639, 0.8425], ["O", 0.0214, 0.2906, 0.5926], ["O", 0.1722, 0.3133, 0.9468], ["O", 0.2233, 0.3557, 0.7194], ["O", 0.137, 0.7308, 0.6018], ["O", 0.3121, 0.0418, 0.7444], ["Dy", 0.3063, 0.6312, 0.5069], ["Ge", 0.4581, 0.6906, 0.7622], ["Dy", 0.3125, 0.9479, 0.2709], ["Ge", 0.0961, 0.4079, 0.6467], ["O", 0.5858, 0.7059, 0.6747], ["O", 0.1611, 0.3645, 0.1974], ["O", 0.9799, 0.1025, 0.5181], ["O", 0.8961, 0.0077, 0.3182], ["O", 0.7955, 0.716, 0.5426], ["O", 0.4708, 0.8541, 0.3129], ["O", 0.9204, 0.7062, 0.7567], ["O", 0.1479, 0.9572, 0.5667], ["O", 0.97, 0.4831, 0.7026], ["Dy", 0.0925, 0.7169, 0.2421], ["Dy", 0.7925, 0.2613, 0.015], ["Dy", 0.6063, 0.1021, 0.5186], ["Ge", 0.1227, 0.8353, 0.4885], ["O", 0.5628, 0.9507, 0.6598], ["O", 0.1892, 0.6376, 0.0938], ["O", 0.3948, 0.9405, 0.0888], ["O", 0.9257, 0.8044, 0.1891], ["O", 0.6583, 0.139, 0.3304], ["O", 0.7007, 0.9064, 0.1985], ["Dy", 0.3002, 0.4949, 0.8513], ["Dy", 0.8254, 0.3414, 0.4933], ["O", 0.6959, 0.4401, 0.6189], ["O", 0.676, 0.6191, 0.092], ["Dy", 0.6745, 0.5816, 0.497], ["Ge", 0.326, 0.5542, 0.1719], ["Ge", 0.6973, 0.0574, 0.2061], ["Ge", 0.4652, 0.0593, 0.0335], ["O", 0.1034, 0.5523, 0.8743], ["O", 0.9472, 0.2701, 0.3458], ["O", 0.6861, 0.9239, 0.4863], ["O", 0.4002, 0.6851, 0.1303]]}, "run_times": ["r²SCAN and HSE06 on the channel's crystal in our DFT code (8 atoms): 8 s on 16 vCPUs (Intel Xeon).", "melt, quench and vibrations of the glass with PET-MAD, 6 runs (106 atoms): 1,355 to 1,672 s each on 4 vCPUs (Intel Xeon).", "r²SCAN relaxation of the glass in our DFT code, 6 runs (106 atoms): 428 to 1,085 s each on 16 vCPUs (Intel Xeon).", "levels of the glass in our DFT code, once with HSE06 and twice with dielectric-dependent PBE0, 6 runs (106 atoms): 385 to 547 s each on 16 vCPUs (Intel Xeon).", "melt and quench of the insulator on the channel with PET-MAD, 10 runs (278 atoms): 793 to 1,710 s each on 16 vCPUs (AMD EPYC, Intel Xeon).", "r²SCAN relaxation of the stack in our DFT code, 10 runs (374 atoms): 296 to 803 s each on 16 vCPUs (Intel Xeon)."]}